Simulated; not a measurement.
{"formula": "Cs2TiSe2S", "space_group": "P-1", "property": "relaxed structure and formation energy", "method": {"name": "r²SCAN+rVV10", "program": "dft"}, "notes": ["A learned potential took the relaxation's first steps, and DFT finished it. No distortion of lower symmetry was looked for, except any that an order of spins or orbitals brings, so the crystal may be unstable against one.", "The hull is built from a list of measured and predicted phases of these elements, in the same method. Most of those were relaxed by a learned potential and then loosely by DFT, which in a few left the potential's cell as it was.", "In our tests the cohesive energies of 22 transition metals missed by 0.4 eV per atom on average, and a compound carries its elements' errors in proportion.", "A label such as Cs1 counts that element's sites, in the structure's order.", "The formation energy is relative to bcc Cs, ω-Ti (lower in r²SCAN+rVV10 than its usual form), trigonal Se and orthorhombic S₈.", "Our list of phases has no other structure of this formula, so none was compared.", "The gap in r²SCAN+rVV10 is typically 20 to 30% too narrow, by our tests."], "structure": {"cell": {"a": 7.356, "b": 7.888, "c": 9.12, "alpha": 73.16, "beta": 69.24, "gamma": 65.74}, "sites": [["Cs", "2i", 0.0804, 0.19, 0.1511], ["Cs", "2i", 0.3411, 0.5626, 0.3127], ["Ti", "2i", 0.3777, 0.0507, 0.6726], ["Se", "2i", 0.1696, 0.3541, 0.7268], ["Se", "2i", 0.3909, 0.8282, 0.9044], ["S", "2i", 0.2952, 0.9549, 0.4919]], "relaxed_in": "r²SCAN+rVV10", "before_relaxation": {"source": "a guess, made by putting other elements into another crystal's structure, and relaxing or resizing it with learned potentials", "space_group": "P-1", "cell": {"a": 7.437, "b": 7.996, "c": 9.128, "alpha": 73.88, "beta": 69.14, "gamma": 66.17}, "sites": [["Cs", "2i", 0.0814, 0.1888, 0.1533], ["Cs", "2i", 0.344, 0.5617, 0.3126], ["Ti", "2i", 0.3764, 0.0498, 0.6736], ["Se", "2i", 0.1669, 0.3479, 0.7301], ["Se", "2i", 0.3883, 0.8317, 0.904], ["S", "2i", 0.3001, 0.9527, 0.4901]]}}, "values": {"formation_energy_eV_per_atom": -1.544, "energy_above_hull_meV_per_atom": 31, "cohesive_energy_eV_per_atom": 4.04, "band_gap_eV": 1.49, "gap_is_direct": true, "least_direct_gap_eV": 1.49, "density_g_per_cm3": 3.76, "volume_Å3_per_atom": 37.06, "magnetic_order": "none", "dimensions_of_bonding": 3, "is_polar": false, "nearest_neighbours_Å": {"Ti–S": 2.33, "Ti–Se": 2.33, "Cs–Se": 3.6}, "neighbours": {"Cs1": "5 Se at 3.60 to 3.74 Å and 2 S at 3.65 and 3.69 Å", "Cs2": "5 Se at 3.62 to 3.80 Å and 2 S at 3.75 and 4.15 Å [2 more S at 4.71 to 4.79 Å]", "Ti": "2 Se at 2.33 and 2.34 Å and 2 S at 2.33 and 2.34 Å [TiSe₂S₂ tetrahedron, angles 94 to 115°]", "Se1": "1 Ti at 2.34 Å and 5 Cs at 3.60 to 3.80 Å", "Se2": "1 Ti at 2.33 Å and 5 Cs at 3.62 to 3.74 Å", "S": "2 Ti at 2.33 and 2.34 Å (86° apart) and 4 Cs at 3.65 to 4.15 Å"}, "shortest_distances_of_other_pairs_Å": {"Ti–Ti": 3.17}, "lowest_mixture_of_other_formulas": [{"formula": "Cs2TiSe3", "space_group": "Cmcm", "share_of_atoms": 0.5, "formation_energy_eV_per_atom": -1.516, "structure_is_by_analogy": true}, {"formula": "Cs2TiSeS2", "space_group": "Cmcm", "share_of_atoms": 0.5, "formation_energy_eV_per_atom": -1.634, "structure_is_by_analogy": true}], "energy_above_that_mixture_meV_per_atom": 31}, "notes_on_the_results": {"notes": ["Through its 2 Se and 2 S, Ti shares an edge with 1 Ti. That count leaves out Cs.", "The relaxed crystal is itself among the listed phases, one built by analogy with a form of Rb₂TiSe₂S.", "No moments survive from a start with parallel spins.", "The band gap is direct, at a point near k = (0.01, 0.38, 0.31). The conduction bands are as low at Γ, to within 0.01 eV. Here k is in the reciprocal axes of the conventional cell."], "on_the_method": {"known_error": "On compounds with a large volume per atom in our tests, it missed measured formation enthalpies by 0.06 eV per atom and volumes by 1.7% on average. Its competing phases and elements may have used any of our builds. Put on one zero, their energies agreed within 0.13 meV per atom in nine of ten, but about one magnetic run in fifty ended in another state."}}, "run_times": {"relaxation_and_ground_state": ["The learned potential PET-MAD, first guess at the structure, which DFT may not use (12 atoms): 11 s on 4 vCPUs (AMD EPYC).", "r²SCAN+rVV10 single point (12 atoms, 3×3×3 k-mesh, spin-polarised): 8 s on 16 vCPUs (AMD EPYC).", "r²SCAN+rVV10 relaxation, 2 runs (12 atoms): 12 s (100 k-points, 2 steps) and 16 s (3×3×3 k-mesh, 8 steps) on 16 vCPUs (AMD EPYC).", "r²SCAN+rVV10 single point with band energies, 3 runs (12 atoms, 3×3×3 k-mesh): from 8 s (bands at 30 k-points) to 16 s (bands at 93 k-points) on 16 vCPUs (AMD EPYC), summing to 35 s.", "Together these used 20 vCPU-minutes."]}}